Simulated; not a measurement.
{"formula": "CaY4In5", "space_group": "P4/mmm", "property": "optical response and colour of a metal", "method": {"name": "r²SCAN", "program": "dft", "known_error": "In our tests on 21 metals, its reflectance near 633 nm missed the measured one by 4 percentage points in the median, but by 19 to 28 in copper, TiN and AuAl₂, and in an earlier test by 38 in VN."}, "notes": ["The spectrum is that of independent particles, without local fields or spin–orbit coupling. The free electrons' damping isn't calculated, but taken as 0.1 eV. The transitions between bands are smeared by 0.1 eV, and their lifetimes, which would smooth peaks and dips, are left out.", "A reflectance is a flat surface's at normal incidence, and the colour is that of its mirror reflection in daylight. They and ε are means over polarisations. The film is free-standing and has that mean ε, and the sunlight is AM1.5G. The sphere is far smaller than the wavelength, and a value for a range is a mean over photon energy.", "The lowest plasmon is taken as the first energy at which ε₁ rises through zero with an ε₂ under 2, or under 5 if that zero is sharp. The strongest peak of energy loss can lie far higher. Over 8 eV ε₁ often grazes zero, so the plasmon can be many eV wide, and another zero could have counted. Its energy hasn't been tested against measurement."], "caution": "The crystal's structure or ground state is in some doubt; see the notes after the results.", "structure": {"cell": {"a": 3.772, "c": 18.861}, "sites": [["Ca", "1a", 0, 0, 0], ["Y", "2g", 0, 0, 0.2019], ["Y", "2g", 0, 0, 0.401], ["In", "1d", 0.5, 0.5, 0.5], ["In", "2h", 0.5, 0.5, 0.1043], ["In", "2h", 0.5, 0.5, 0.3026]], "relaxed_in": "r²SCAN", "starting_structure": "a calculated one from the Alexandria database"}, "values": {"unscreened_plasma_energy_of_free_electrons_eV": 3.63, "least_unscreened_plasma_energy_over_polarisations_eV": 3.04, "polarisation_of_plasmon_and_onset": "across c", "lowest_plasmon_eV": 12.26, "interband_onset_eV": null, "reflectance_percent": {"450 nm": 63, "550 nm": 60, "633 nm": 60, "650 nm": 60}, "permittivity_at_633_nm": {"ε1": -3.9, "ε2": 24}, "interband_ε2": {"0.5 eV": 34, "0.75 eV": 29, "1 eV": 31, "1.25 eV": 37, "1.5 eV": 31, "2 eV": 24, "3 eV": 11, "5 eV": 5.2}, "plasmonic_quality_−ε1/ε2_at_633_nm": 0.16, "colour_CIELAB": {"L*": 82, "a*": -1, "b*": -2, "C*": 2}, "sunlight_absorbed_by_an_opaque_piece_percent": 39, "daylight_through_a_10_nm_film_percent": 19, "width_of_hyperbolic_range_eV": 0.0, "absorption_of_a_small_sphere_in_water_um2_per_um3": {"400 to 700 nm": 15, "700 to 1350 nm": 4.2}, "mean_interband_ε2_from_800_to_2500_nm": 33}, "ground_state": {"method": "r²SCAN", "program": "dft", "energy_above_hull_meV_per_atom": 17, "magnetic_order": "none"}, "notes_on_the_results": {"notes": ["The free electrons' plasma energy is 3.63 eV (3.9 across c and 3.0 along c). The plasmon is given for light polarised across c, where the crystal conducts best. That polarisation's ε₁ first rises through zero at 0.60 eV, but with an ε₂ of 30 that is too damped to count as a plasmon. The lowest zero that is sharp, or has little loss, is the plasmon at 12.26 eV.", "Up to 8 eV, the mean ε₂ of the transitions between bands has local peaks of 36 at 0.6 eV, 39 at 1.2 eV and 6.9 at 5.8 eV. For light polarised across c, the ε₂ of the transitions between bands is already over 1 at 0.3 eV, the lowest energy that is looked at, so no onset is given. A clear window, in which it stays under 1 just above the plasmon, is looked for only where the plasmon lies under 5 eV.", "The absorption of a small sphere of it in water has no strong, clear peak between 0.5 and 5 eV, but rises to 89 μm² per μm³ by 5 eV. The sphere's plasmon needs ε₁ near −3.5 and a small ε₂.", "From 0.60 eV to 0.89 eV, ε₁ is negative for one polarisation and positive for another, and that is the widest of several such stretches. But to count as hyperbolic it has to be larger in size than ε₂ in both, and no such range is 0.05 eV wide. Within that stretch it comes nearest at 0.80 eV, where ε is 9.1 + 25i across c and −12 + 32i along c.", "The remaining notes are on the crystal's structure and ground state.", "Started from a learned potential's guess instead, DFT relaxes the crystal into another form, with space group P4/mmm and 26.63 Å³ per atom, which is 5 meV per atom lower."]}, "run_times": {"this_property": ["r²SCAN single point with independent-particle optics (10 atoms, 256 k-points, 128-point k-mesh for the optics, 162 bands, k·p interpolation between the k-points): 2.3 min on 4 vCPUs (AMD EPYC)."]}}